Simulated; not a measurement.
{"formula": "Ba3CuIn2", "space_group": "C2/c", "property": "Bader charges", "method": {"name": "r²SCAN, with Bader's analysis of the density", "program": "our DFT code", "known_error": "In our tests on over 100 crystals, our DFT code's and VASP's mean charges of an element differed by 0.01 e in the median, and by about 0.3 e at most, in perchlorates, where our DFT code's match a calculation with all the electrons."}, "notes": ["A Bader charge is not an oxidation state: in a salt it's usually smaller, and in an alloy it also counts how the atoms share the space.", "Our own script averages the atoms' charges, and gives any maximum of the density on a bond between two like atoms of a non-metal or metalloid to those atoms.", "Electrons between the atoms, as in an electride, count as an atom's unless the density has a maximum there."], "values": {"mean_charges_e": {"Ba": 1.09, "Cu": -0.93, "In": -1.17}, "mean_basin_volumes_Å3": {"Ba": 35.3, "Cu": 33.2, "In": 45.5}}, "structure": {"cell": {"a": 11.201, "b": 11.572, "c": 7.345, "beta": 104.76}, "sites": [["Ba", "4e", 0, 0.0938, 0.25], ["Ba", "8f", 0.1594, 0.3915, 0.07], ["Cu", "4e", 0, 0.797, 0.25], ["In", "8f", 0.1622, 0.2996, 0.5912]], "relaxed_in": "r²SCAN", "starting_structure": "a calculated one from the Alexandria database"}, "ground_state": {"method": "r²SCAN", "program": "our DFT code", "energy_above_hull_meV_per_atom": 70, "magnetic_order": "none"}, "run_times": {"this_property": ["Our DFT code, r²SCAN single point with Bader charges (12 atoms, 216 k-points): 23 s on 16 vCPUs (AMD EPYC)."]}}